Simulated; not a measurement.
{"molecule": "WF", "what": "The cross section and rate for the ionisation of tungsten monofluoride by electrons, with its polarisability, in the gas", "formula": "FW", "about": "Each species is calculated as one molecule in vacuum, in its lowest form found. Molecules are chosen to fill series, and some have never been made.", "series": ["The ions of MF, in the gas", "The ions of WX, in the gas", "The ions of WOₙF, in the gas", "The ions of WHₙF, in the gas", "The ions of WFₙ, in the gas", "The ions of WFClₙ, in the gas"], "method": {"structure": "The lowest form found of the neutral, a sextet, from starts that the learned potential OrbMol-v2 proposed. It was relaxed in ωB97X-D3(BJ), in PySCF.", "cross_section": "The binary-encounter-Bethe (BEB) model of Kim and Rudd (Phys. Rev. A 50, 3954), a formula with no fitted constant, on the binding and kinetic energies of Hartree–Fock orbitals from PySCF 2.15.1. Those are in def2-TZVP. The level with the largest share (100%) of the orbital that ωB97X-D3(BJ)'s ion lacks is moved to ωB97M-V's vertical ionisation energy, as is any that lies above that, and the others keep Hartree–Fock's energies, which are often too deep. The rates depend strongly on those levels, so they're rougher than the peak. It's the total over all the ions that a collision gives, but leaves out excitation followed by autoionisation. Orbitals of like energies are listed together. Atoms beyond Ne have that basis uncontracted, and SBKJC core potentials, after Huo and Kim (Chem. Phys. Lett. 319, 576). Ionisation from those cores is left out.", "on_G₀W₀'s_levels": "The same sum, on ωB97X-D3(BJ)'s orbitals in that basis, with their binding energies from PySCF's G₀W₀ (density-fitted, by analytic continuation), and with no level moved. Each estimates a band of the photoelectron spectrum, without spin–orbit coupling, though beyond about 20 eV a real band often breaks up into satellites. Levels that DFT puts deeper than 40 eV only keep DFT's energies, and are marked so. A level's make-up is Löwdin's, in the free atoms' orbitals. Each spin has levels of its own, which only roughly stand for the ion's multiplets.", "dipole_and_polarisability": "ωB97M-V without its VV10 term, in PySCF, with all electrons in x2c-TZVPPall and diffuse functions. The polarisability is the electronic part alone, from the dipole in small static fields."}, "checks_against_measurements": ["On 1 measured peak cross section of a transition metal's compound, BEB on Hartree–Fock's levels is off by 0.30 Å² (2.0%), but that is too few to judge. BEB on G₀W₀'s levels is off by 9.7%.", "The rates, and the cross sections away from the peak, aren't checked.", "On 23 measured first photoelectron bands of transition metals' compounds (mostly closed shells), G₀W₀ is off by a mean of 0.25 eV (2.6%) and at most 0.7 eV, which passes the limit of 5% that was set beforehand. Their deeper levels aren't checked.", "On 16 measured polarisabilities (of hydrides, halides, three metallocenes and OsO4), ωB97M-V is off by a mean of 0.31 Å³ (3.6%), which passes the limit of 6% that was set beforehand, as do its trends. It had no case like this one, so this counts as unchecked."], "vertical_ionisation_energy_eV": {"ωB97M-V": 8.18, "PBE0-D3(BJ)": 8.32, "r²SCAN-D4": 8.32, "B2GP-PLYP-D3(BJ)": 8.14, "CCSD(T)": 8.19}, "Hartree–Fock_orbitals_[binding_eV,kinetic_eV,electrons]": [[8.9, 15.9, 1], [9.6, 49.9, 2, "moved to the ionisation energy"], [10.1, 43.4, 2], [15.7, 79.4, 2], [16.5, 78.7, 4], [40.2, 105.9, 2], [49.0, 51.2, 2], [50.5, 50.8, 1], [55.7, 48.8, 3], [90.5, 37.0, 1], [94.8, 35.9, 1], [713.4, 1013.4, 2]], "BEB_cross_section_Å²": {"10 eV": 0.437, "12 eV": 1.21, "15 eV": 2.22, "20 eV": 3.66, "30 eV": 5.45, "50 eV": 6.67, "70 eV": 6.92, "100 eV": 6.74, "200 eV": 5.47, "500 eV": 3.32, "1000 eV": 2.04}, "its_peak": {"eV": 72, "Å²": 6.92}, "BEB_rate_coefficient_for_Maxwellian_electrons_m³_per_s": {"kT = 2 eV": {"value": 5.6e-16, "with_the_methods'_highest_and_lowest_ionisation_energies": [5.3e-16, 5.7e-16]}, "kT = 3 eV": {"value": 3.2e-15, "with_the_methods'_highest_and_lowest_ionisation_energies": [3.1e-15, 3.3e-15]}, "kT = 5 eV": {"value": 1.5e-14, "with_the_methods'_highest_and_lowest_ionisation_energies": [1.5e-14, 1.5e-14]}, "kT = 10 eV": {"value": 6.1e-14, "with_the_methods'_highest_and_lowest_ionisation_energies": [6e-14, 6.1e-14]}}, "on_G₀W₀'s_levels": {"G₀W₀_levels_[binding_eV,kinetic_eV,electrons,make-up]": [[8.2, 50.0, 2, "83% W 5d"], [8.7, 42.8, 2, "99% W 5d"], [9.1, 17.2, 1, "81% W 6s"], [13.8, 79.4, 2, "93% F 2p"], [14.4, 77.0, 2, "87% F 2p"], [14.8, 81.7, 2, "87% F 2p"], [34.8, 107.6, 2, "92% F 2s"], [45.9, 50.8, 2, "100% W 5p", "DFT's"], [47.0, 50.1, 1, "97% W 5p", "DFT's"], [49.2, 49.5, 3, "99% W 5p", "DFT's"], [82.4, 37.3, 1, "100% W 5s", "DFT's"], [84.5, 36.9, 1, "100% W 5s", "DFT's"], [672.3, 1012.9, 2, "100% F 1s", "DFT's"]], "BEB_cross_section_Å²": {"10 eV": 0.59, "12 eV": 1.44, "15 eV": 2.57, "20 eV": 4.27, "30 eV": 6.2, "50 eV": 7.5, "70 eV": 7.77, "100 eV": 7.54, "200 eV": 6.09, "500 eV": 3.67, "1000 eV": 2.25}, "its_peak": {"eV": 70, "Å²": 7.77}, "BEB_rate_coefficient_for_Maxwellian_electrons_m³_per_s": {"kT = 2 eV": 6.7e-16, "kT = 3 eV": 3.8e-15, "kT = 5 eV": 1.8e-14, "kT = 10 eV": 7e-14}, "agreement": "Its first level, at 8.19 eV, is 1% below ωB97M-V's vertical ionisation energy without its spin–orbit shift. Its peak is 12% above that on Hartree–Fock's levels, and its rate at kT = 3 eV is 18% above theirs."}, "in_ωB97M-V": {"dipole_moment_D": 2.58, "mean_polarisability_Å³": 8.25}, "atoms_in_ωB97X-D3(BJ)_Å": "W 0.000 0.000 0.000; F -1.223 -1.413 -0.335", "notes_on_the_results": {"doubts": ["The spin–orbit shift, which is only rough for a transition metal's ions, is 0.11 eV for the vertical ionisation energy."]}, "run_times": ["ωB97X-D3(BJ) relaxations of a neutral species, with its vibrations, and its single points in four functionals and with spin–orbit coupling, and its ions at that structure, its Hartree–Fock orbitals and its dipole in small fields, in PySCF (2 atoms): 219 s on 4 vCPUs (AMD EPYC).", "ωB97X-D3(BJ) single points of a neutral and its cation, with the neutral's Hartree–Fock orbitals and G0W0 levels, in PySCF (2 atoms): 13 s on 4 vCPUs (Intel Xeon)."]}